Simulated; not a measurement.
{"formula": "BaCa5Te6", "space_group": "C2/m", "property": "point defect", "of": {"defect": "La on Ba's site"}, "method": {"name": "HSE06 supercell at one k-point, with the atoms held where r²SCAN+rVV10 left them after a search in PBEsol, and corrected for its size", "program": "VASP 6.6.1, with our DFT code for the band gap and the permittivities, and pydefect 0.10.1 for the correction"}, "notes": ["Charges from +1 to −3 were calculated, in a supercell of 48 atoms whose images lie 12.1 Å apart. There, at one mean-value k-point, away from Γ, VASP relaxed 18 defect structures with PBEsol, and then, with r²SCAN+rVV10, the best at each charge that the defect held. A relaxation stops, often at its first step in the second functional, once it is predicted to gain under 4 meV more in the first or 8 meV in the second, and that gain is counted. One that runs out of steps may have up to 50 meV left. The size correction (after Kumagai and Oba) uses a static permittivity of 11.7 to 12.0 by axis.", "Only the nearest neighbours are listed, so longer bonds may be left out.", "A shallow level's depth isn't the hybrid's own, since the model takes its mass and permittivity from the study in r²SCAN.", "The remaining notes are on the crystal's structure and ground state.", "The gap in r²SCAN+rVV10 is typically 20 to 30% too narrow, by our tests.", "With spin–orbit coupling a gap in r²SCAN+rVV10 is usually too narrow, so it needn't be nearer the real one than the gap without."], "caution": "Some of these results are doubtful; see the notes after them.", "values": {"host_band_gap_eV": 2.26, "stable_charges": [1, 0], "further_charges_may_be_stable": true, "transition_levels": [{"charges": "+1/0", "above_valence_band_eV": 2.22, "below_conduction_band_eV": 0.04, "kind": "shallow donor"}]}, "structure": {"cell": {"a": 7.926, "b": 13.724, "c": 7.918, "beta": 109.57}, "sites": [["Ba", "2a", 0, 0, 0], ["Ca", "2d", 0, 0.5, 0.5], ["Ca", "4g", 0, 0.3323, 0], ["Ca", "4h", 0, 0.1632, 0.5], ["Te", "4i", 0.2622, 0, 0.7416], ["Te", "8j", 0.2391, 0.3257, 0.7414]], "relaxed_in": "r²SCAN+rVV10", "starting_structure": "a calculated one from the Alexandria database"}, "ground_state": {"method": "r²SCAN+rVV10", "program": "our DFT code", "energy_above_hull_meV_per_atom": 25, "magnetic_order": "none"}, "notes_on_the_results": {"notes": ["VASP then ran HSE06 on two of the defect's structures and on the perfect cell, with the atoms held. Those are the states that were stable in r²SCAN or might become so, with any other spin that lay lowest in PBEsol but that neither of the two could hold, and the hybrid hasn't tested any other charge. The valence-band top is the perfect cell's highest level, moved by r²SCAN's step from its k-point to the true top, and the gap of 2.3 eV is HSE06's by our DFT code. These values leave out spin–orbit coupling, which narrows the ground state's gap by 0.26 eV.", "As the Fermi level rises through the gap, the defect's charge goes from +1 to 0. (+1/0) is shallow: no deeper state of its electron was found, and a hydrogen-like model with a calculated band mass of 0.37 free-electron masses binds it by roughly 0.036 eV. No negative state was found to be stable in the gap.", "Counting from the valence-band top, the study from r²SCAN+rVV10's energies, in the same gap, has (+1/0) shallow, about 0.036 eV from the conduction-band bottom by a hydrogen-like model.", "At a charge of +1, it has 6 Te at 3.22 Å, where Ba had 6 Te at 3.37 Å.", "Where La has a partly filled d or f shell, its levels are less sure, since its structures and spins come from semilocal functionals, and a hybrid too can misplace such a shell. At a charge of −1 the extra electrons spread widely from each of the search's usual starting structures that settled in PBEsol, whose conduction band lies too low. So three distorted starting structures were relaxed again at a k-point where that band lies 0.35 eV higher. None gave a settled structure with those electrons localised in the gap. A DX centre isn't ruled out."], "on_the_method": {"known_error": "Twenty donors' levels were 0.13 eV from measured ones on average, but the eight deeper than 0.1 eV were 0.3 off and the worst 1.2."}}, "run_times": {"this_property": ["Our DFT code, r²SCAN single point, 2 runs (12 atoms): 14 s (3×3×3 k-mesh) and 36 s (96 k-points) on 4 vCPUs (AMD EPYC).", "Our DFT code, r²SCAN single point with band energies, 2 runs (12 atoms, 3×3×3 k-mesh): 14 s (bands at 52 k-points) and 16 s (bands at 80 k-points) on 16 vCPUs (AMD EPYC).", "Our DFT code, r²SCAN single point with band energies (12 atoms, 3×3×3 k-mesh, bands at 26 k-points): 26 s on 4 vCPUs (AMD EPYC).", "Our DFT code, HSE06 single point with band energies, 2 runs (12 atoms, 3×3×3 k-mesh): 2.3 min (bands at 1 k-point) and 3.0 min (bands at 3 k-points) on 16 vCPUs (Intel Xeon).", "Our DFT code, r²SCAN single point with band energies (12 atoms, 60 k-points, bands at 4 k-points): 8 s on 4 vCPUs (AMD EPYC).", "Our DFT code, r²SCAN DFPT Γ-point phonons, permittivity and Born charges with their ground state (12 atoms, 36 k-points, further k-points of its own for the field's response): 2.3 min on 16 vCPUs (Intel Xeon).", "pydefect, finite-size charge corrections, 24 runs: 1 to 3 s each on 4 vCPUs (AMD EPYC), summing to 48 s.", "Its runs, timed or not, include those on the perfect crystal, and the semilocal search for the defect's structures."]}}